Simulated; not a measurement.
{"formula": "Ag6ZnAl2", "space_group": "C2/c", "property": "plasma frequency and Fermi velocity", "method": {"name": "r²SCAN", "program": "The DFT code and BoltzTraP2 26.3.1", "known_error": "In our tests on 28 metals, its plasma frequencies missed the measured ones by 13% in the median and were mostly too high, most of all in the magnets Fe and FeSn, at 1.7 and 2.6 times the measured."}, "notes": ["BoltzTraP2 interpolated the bands from 4400 irreducible k-points. The sums over the Fermi surface are at 300 K, without spin–orbit coupling. The plasma frequency is Drude's, unscreened. All electrons are taken to have one mean free path λ, which isn't calculated. Correlations that make electrons heavier are left out."], "structure": {"cell": {"a": 12.98, "b": 9.444, "c": 4.862, "beta": 96.49}, "sites": [["Ag", "8f", 0.0558, 0.1276, 0.0185], ["Ag", "8f", 0.1098, 0.373, 0.3206], ["Ag", "8f", 0.2237, 0.3756, 0.8579], ["Zn", "4e", 0, 0.6205, 0.25], ["Al", "8f", 0.1671, 0.1247, 0.5827]], "relaxed_in": "r²SCAN", "starting_structure": "a calculated one from the Alexandria database"}, "values": {"plasma_frequency_eV": 6.86, "rms_fermi_velocity_1e5_m_per_s": 11.4, "resistivity_times_mean_free_path_1e-16_ohm_m2": 12.3, "lowest_plasma_frequency_eV": 6.51, "highest_plasma_frequency_eV": 7.06, "resistivity_times_mean_free_path_along_best_axis_1e-16_ohm_m2": 11.7, "resistivity_times_mean_free_path_along_worst_axis_1e-16_ohm_m2": 13.3}, "ground_state": {"method": "r²SCAN", "program": "dft", "energy_above_hull_meV_per_atom": 55, "magnetic_order": "none"}, "notes_on_the_results": {"notes": ["The plasma frequency is 7.06 eV along b, 6.98 at 12° from the normal to the ab plane and 6.51 at 12° from a, with a root mean square of 6.86. On their own k-mesh, these sums have 0.23 states per eV and atom at the Fermi level.", "The resistivity times λ is 11.7 × 10⁻¹⁶ Ω m² at 4° from the normal to the ab plane, 12.0 along b and 13.3 at 4° from a, with a harmonic mean of 12.3."]}, "run_times": {"this_property": ["r²SCAN single point with band energies, 18 runs (18 atoms, 168 k-points): from 36 s (bands at 88 k-points) to 1.7 min (bands at 550 k-points) on 16 vCPUs, summing to 22 min.", "BoltzTraP2, band interpolation and Boltzmann transport, 4 runs (18 atoms): from 14 s (8 bands, 88 irreducible k-points) to 25 s (9 bands, 1,481 irreducible k-points) on 4 vCPUs (AMD EPYC), summing to 76 s.", "BoltzTraP2, band interpolation and Boltzmann transport (18 atoms, 9 bands, 4,400 irreducible k-points): 58 s on 32 vCPUs (Intel Xeon).", "Together these used 6.4 vCPU-hours."]}}